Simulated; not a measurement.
{"subject": "Segregation of H as an interstitial to the Σ3 (112)[1-10] symmetric tilt boundary of NiAl (CsCl type)", "series": ["Guests as interstitials at the Σ3 (112)[1-10] symmetric tilt boundary of NiAl (CsCl type), in which the guest changes", "H as an interstitial at the grain boundaries of NiAl (CsCl type), in which the boundary changes"], "method": "Plane-wave PAW r²SCAN, at a cutoff of 510 eV, with no spin–orbit coupling, zero-point energy or entropy. The periodic cell has 176 sites and one guest for every 0.80 nm² of the boundary, 9.5 Å from its images. Its size is fixed, and its second boundary, whose atoms are held, is 13.0 Å away. The learned potential PET-MAD proposed forms at the boundary from 65 starts. r²SCAN relaxed 6 of those forms, mostly the likeliest to be lowest. The perfect crystal, in a cell of 128 sites, was searched likewise. Throughout, the perfect crystal included, the guest is an added atom. It may prefer another sort of site, which isn't compared here. A guest beside a vacancy wasn't tried, and a large one may lie lower there. Relaxations ran to 0.015 eV/Å, looser than the program's default, on 5 k-points with a Gaussian smearing of 0.25 eV. Each energy is a single point on 29 k-points, at a smearing of 0.15 eV, with a search for lower electronic states, extrapolated to no smearing. In those the program solves a few k-points and interpolates to the rest, which isn't its default, and the search's trials take a coarser mesh. The other cells' meshes are about as dense. The other methods are such single points on r²SCAN's lowest structures, scaled to their own volume of NiAl: PBEsol (480 eV, lengths × 0.9993) and RPBE (480 eV, lengths × 1.0186). Neighbours are an element's atoms up to 1.25 times as far as its nearest. A Bader charge is left out where the program warned that the basins are ill-defined. A segregation energy is a form's energy less that of the guest's lowest form in the perfect crystal, so a negative one means that the boundary binds it. Whether the guest would dissolve or precipitate isn't tested.", "known_errors": "In our tests on 6 cases in conducting compounds, twice the area moved the lowest segregation energy by 0.03 eV on average (3% of the mean size, and at most 0.05 eV), and the change in the work of separation by 0.02 eV on average (2% of the mean size, and at most 0.03 eV). Harder searches on other potentials found a form over 0.05 eV lower, in the bulk or at the boundary, in 1 of 20 random cases, and on the faces in 1 of 20. The wider cells were of NiAl, RuAl and TiN, the searches were in those, ZrN and TaN, and neither had a silicide or an antisite. An added guest in a conducting compound has many forms. ", "lab_check": "Too few measurements could be compared to pass or fail our segregation energies in conducting compounds. Against the only one, a loosely measured free energy in NiAl, r²SCAN bound the guest too strongly, by 438% of the measured size.", "clean_boundary": {"method": "r²SCAN", "crystal": "CsCl type", "sigma": 3, "disorientation_deg": 60.0, "energy_J_m2": 0.427, "excess_volume_A": 0.12, "work_of_separation_J_m2": 3.9, "roomiest_hole_radius_A": 1.81, "roomiest_hole_radius_in_the_bulk_A": 1.6, "repeat_in_coincidence_cells": 1, "found_by": "A search of 1,011 trials on interatomic potentials, ranked by the learned PET-MAD, varied the grains' slide, the boundary's number of atoms and its repeat, at the crystal's composition. r²SCAN relaxed the lowest candidates, and this is the lowest of those that ended soundly, or the simplest that ties with it."}, "in_the_perfect_crystal": [{"form": "interstitial", "r²SCAN": {"nearest_site_of_the_clean_cell_A": 1.43, "guest_to_neighbours_A": {"Ni": [1.57, 1.57], "Al": [2.06, 2.06, 2.06, 2.06]}, "guest_Voronoi_volume_A3": 6.7, "largest_move_of_the_host_A": 0.14, "guest_Bader_charge_e": -0.65}}], "at_the_boundary": [{"form": "interstitial, on the plane", "such_places_per_nm2": 4.98, "r²SCAN": {"nearest_site_of_the_clean_cell_A": 1.52, "guest_to_neighbours_A": {"Ni": [1.58, 1.58], "Al": [2.08, 2.09, 2.16, 2.16]}, "guest_Voronoi_volume_A3": 7.1, "largest_move_of_the_host_A": 0.06, "guest_Bader_charge_e": -0.59, "segregation_energy_eV": -0.36}}, {"form": "interstitial, on the plane", "such_places_per_nm2": 9.96, "r²SCAN": {"nearest_site_of_the_clean_cell_A": 1.59, "guest_to_neighbours_A": {"Ni": [1.64, 1.64, 1.68], "Al": [1.96]}, "guest_Voronoi_volume_A3": 7.1, "largest_move_of_the_host_A": 0.08, "guest_Bader_charge_e": -0.46, "segregation_energy_eV": -0.34}}, {"form": "interstitial, 3.6 Å from the plane", "such_places_per_nm2": 9.96, "r²SCAN": {"nearest_site_of_the_clean_cell_A": 1.43, "guest_to_neighbours_A": {"Ni": [1.58, 1.59], "Al": [2.05, 2.06, 2.06, 2.07]}, "guest_Voronoi_volume_A3": 6.7, "largest_move_of_the_host_A": 0.15, "guest_Bader_charge_e": -0.64, "segregation_energy_eV": -0.02}}, {"form": "interstitial, 1.7 Å from the plane", "such_places_per_nm2": 19.91, "r²SCAN": {"nearest_site_of_the_clean_cell_A": 1.4, "guest_to_neighbours_A": {"Ni": [1.56, 1.58], "Al": [2.01, 2.04, 2.09, 2.15]}, "guest_Voronoi_volume_A3": 6.8, "largest_move_of_the_host_A": 0.17, "segregation_energy_eV": -0.01}}, {"form": "interstitial, 4.2 Å from the plane", "such_places_per_nm2": 19.91, "r²SCAN": {"nearest_site_of_the_clean_cell_A": 1.42, "guest_to_neighbours_A": {"Ni": [1.56, 1.57], "Al": [2.04, 2.06, 2.07, 2.08]}, "guest_Voronoi_volume_A3": 6.7, "largest_move_of_the_host_A": 0.14, "guest_Bader_charge_e": -0.65, "segregation_energy_eV": 0.01}}, {"form": "interstitial, 3.0 Å from the plane", "such_places_per_nm2": 19.91, "r²SCAN": {"nearest_site_of_the_clean_cell_A": 1.44, "guest_to_neighbours_A": {"Ni": [1.58, 1.58], "Al": [2.02, 2.04, 2.06, 2.07]}, "guest_Voronoi_volume_A3": 6.6, "largest_move_of_the_host_A": 0.14, "segregation_energy_eV": 0.03}}], "lowest_form": {"segregation_energy_eV": {"r²SCAN": -0.36, "PBEsol": -0.33, "RPBE": -0.33}, "agreement": "The methods agree on the sign. In r²SCAN, PBEsol and RPBE the boundary binds the guest. They span 0.03 eV, or 8% of the largest."}, "cohesion": {"method": "The cell is parted at a weak cut, though not the weakest, by 13 Å of vacuum, with a dipole correction, and relaxed. The change in the work of separation is the guest's energy on the faces less that in its lowest form at the boundary (Rice and Wang's measure), so a positive one strengthens it and a negative one embrittles it. This is ideal brittle parting, with no plasticity, and it matters only as far as the guest gathers there. r²SCAN relaxed 3 of the potential's forms on the faces.", "lab_check": "Too few measurements could be compared to pass or fail our changes to cohesion in conducting compounds. r²SCAN had the right sign for 0 of 2 guests that mechanical tests find to strengthen NiAl's boundaries, or for 2 of 2 with the guest left where the cut finds it. No other compound was checked.", "with_the_guest_in_its_lowest_form_on_or_just_under_either_face": {"form": "added, 1.1 Å beyond the outermost plane of a face that ends in Al and Ni", "r²SCAN": {"guest_to_neighbours_A": {"Ni": [1.63], "Al": [1.76]}, "largest_move_of_the_host_A": 0.11, "guest_Bader_charge_e": -0.61, "change_in_work_function_eV": 0.11, "segregation_energy_eV": -1.39}, "change_in_work_of_separation_eV_per_guest": {"r²SCAN": -1.03, "PBEsol": -0.88, "RPBE": -0.93}, "at_this_coverage": {"r²SCAN": {"J_m2": -0.21, "percent_of_the_clean_work": -5.3}}, "agreement": "The methods agree on the sign. In r²SCAN, PBEsol and RPBE it lowers the work of this parting, which may not be the easiest. They span 0.15 eV, or 15% of the largest."}, "with_the_guest_left_where_that_cut_finds_it": {"form": "added, 1.1 Å beyond the outermost plane of a face that ends in Al and Ni", "r²SCAN": {"guest_to_neighbours_A": {"Ni": [1.61], "Al": [1.79]}, "largest_move_of_the_host_A": 0.09, "guest_Bader_charge_e": -0.57, "change_in_work_function_eV": 0.11, "segregation_energy_eV": -1.15}, "change_in_work_of_separation_eV_per_guest": {"r²SCAN": -0.8, "PBEsol": -0.65, "RPBE": -0.71}, "at_this_coverage": {"r²SCAN": {"J_m2": -0.16, "percent_of_the_clean_work": -4.1}}, "agreement": "The methods agree on the sign. In r²SCAN, PBEsol and RPBE it lowers the work of this parting, which isn't the easiest. They span 0.15 eV, or 19% of the largest."}}, "structure": {"about": "The lowest form at the boundary, relaxed in r²SCAN, in Å, from the guest outwards. The boundary is normal to z.", "cell": [[8.1, 4.96, 0.0], [-8.1, 4.96, 0.0], [0.0, 0.0, 25.951]], "atoms": "H 0.00 0.00 0.00; Ni 0.00 0.87 1.31; Ni 0.00 0.87 -1.31; Al 2.08 -0.01 0.00; Al -2.09 -0.01 0.00; Al 0.00 -1.70 -1.33; Al 0.00 -1.70 1.33; Ni 2.02 -2.48 0.00; Ni -2.02 -2.48 0.00; Ni 2.04 2.47 0.00; Ni 2.02 -0.82 -2.35; Ni 2.02 -0.82 2.35; Ni -2.03 -0.82 -2.35; Ni -2.04 2.47 0.00; Ni -2.03 -0.82 2.35; Al 2.04 1.65 2.39; Al 2.04 1.65 -2.39; Al -2.04 1.65 -2.39; Al -2.04 1.65 2.39; Al 0.00 3.31 1.31; Al 0.00 3.31 -1.31; Al 0.00 -0.02 -3.58; Al 0.00 -0.02 3.58; Ni 0.00 -4.12 -1.27; Ni 0.00 -4.12 1.27; Ni 0.00 2.45 -3.58; Ni 0.00 2.45 3.58; Ni 4.06 0.86 1.26; Ni 4.06 0.87 -1.26; Ni -4.07 0.87 -1.26; Ni -4.07 0.86 1.26; Ni 0.00 -2.52 -3.60; Ni 0.00 -2.52 3.60; Al 2.02 -3.31 -2.39; Al 2.02 -3.31 2.39; Al -2.02 -3.31 -2.39; Al -2.02 -3.31 2.39; Al 4.05 -1.65 -1.31; Al 4.05 -1.65 1.31; Al -4.05 -1.65 -1.31; Al -4.05 -1.65 1.31; Ni 2.03 0.81 -4.74; Ni -2.03 0.81 -4.74; Ni 2.02 0.81 4.74; Ni -2.03 0.81 4.74; Al 4.05 0.00 3.57; Al 4.05 0.00 -3.56; Al -4.05 0.00 -3.56; Al -4.05 0.00 3.57; Al 2.02 -1.66 -4.73; Al 2.02 -1.66 4.73; Al -2.03 -1.66 -4.73; Al -2.03 -1.67 4.73; Ni 4.05 2.46 -3.58; Ni 4.05 2.46 3.59; Ni -4.06 2.46 -3.58; Ni -4.06 2.46 3.59; Ni 0.00 -0.86 -5.89; Ni 0.00 -0.86 5.90; Al 6.07 -0.01 0.00; Al -6.08 -0.01 0.00; Al 0.00 4.94 -3.57; Al 0.00 4.94 3.57; Al 2.02 3.29 -4.73; Al 2.02 3.29 4.73; Al -2.03 3.29 -4.73; Al -2.03 3.29 4.73; Al 0.00 1.63 -5.91; Al 0.00 1.63 5.91; Ni 6.07 -0.82 2.36; Ni 6.07 -0.82 -2.36; Ni -6.07 -0.82 -2.35; Ni -6.08 -0.82 2.36; Al 0.00 -3.33 -5.92; Al 0.00 -3.33 5.92; Ni 0.00 4.10 -5.89; Ni 0.00 4.10 5.89; Ni 4.05 -0.85 -5.88; Ni 4.05 -0.85 5.88; Ni -4.05 -0.85 -5.88; Ni -4.05 -0.85 5.88; Al 2.02 0.00 -7.07; Al 4.05 1.64 -5.91; Al 4.05 1.64 5.91; Al -2.03 0.00 -7.07; Al 2.02 0.00 7.07; Al -4.05 1.64 -5.91; Al -2.03 0.00 7.07; Al -4.05 1.64 5.91; Ni 6.07 0.81 -4.74; Ni 6.07 0.81 4.74; Ni -6.08 0.81 -4.74; Ni -6.08 0.81 4.74; Ni 2.02 2.48 -7.09; Ni 2.02 2.48 7.09; Ni -2.03 2.48 -7.09; Ni 2.02 -2.48 -7.10; Ni -2.03 2.48 7.09; Ni 2.02 -2.48 7.10; Ni -2.03 -2.48 -7.10; Ni -2.03 -2.48 7.10; Ni 0.00 0.82 -8.24; Ni 0.00 0.82 8.24; Al 0.00 -1.66 -8.25; Al 0.00 -1.66 8.26; Al 0.00 3.30 -8.25; Al 0.00 3.30 8.25; Ni 4.05 0.82 -8.24; Ni 4.05 0.82 8.24; Ni -4.05 0.82 -8.24; Ni -4.05 0.82 8.24; Ni 0.00 -4.14 -8.25; Ni 0.00 -4.14 8.25; Al 6.07 0.00 -7.07; Al 6.07 0.00 7.07; Al -6.08 0.00 -7.07; Al -6.08 0.00 7.07; Al 4.05 -1.66 -8.25; Al 4.05 -1.66 8.25; Al -4.05 -1.66 -8.25; Al -4.05 -1.66 8.25; Ni 2.02 -0.82 -9.39; Ni -2.03 -0.82 -9.39; Ni 2.02 -0.83 9.40; Ni -2.03 -0.83 9.40; Al 2.02 1.64 -9.41; Al -2.03 1.64 -9.41; Al 2.02 1.64 9.42; Al -2.03 1.64 9.42; Al 2.02 -3.32 -9.42; Al -2.03 -3.32 -9.42; Al 2.02 -3.32 9.42; Al -2.03 -3.32 9.42; Al 0.00 -0.01 -10.59; Al 0.00 -0.01 10.59; Ni 0.00 2.46 -10.62; Ni 0.00 2.46 10.62; Ni 0.00 -2.50 -10.62; Ni 0.00 -2.50 10.62; Ni 6.07 -0.82 -9.39; Ni 6.07 -0.83 9.40; Ni -6.08 -0.82 -9.39; Ni -6.08 -0.83 9.40; Al 4.05 -0.01 -10.59; Al 4.05 -0.01 10.59; Al -4.05 -0.01 -10.59; Al -4.05 -0.01 10.59; Ni 4.05 2.46 -10.62; Ni -4.05 2.46 -10.62; Ni 4.05 2.46 10.62; Ni -4.05 2.46 10.62; Al 0.00 4.95 -10.59; Al 0.00 4.95 10.59; Ni 2.02 0.77 -11.71; Ni -2.03 0.77 -11.71; Ni 2.02 0.77 11.72; Ni -2.03 0.77 11.72; Al 2.02 -1.67 -11.67; Al -2.03 -1.67 -11.67; Al 2.02 -1.67 11.67; Al -2.03 -1.67 11.67; Al 2.02 3.29 -11.67; Al -2.03 3.29 -11.67; Al 2.02 3.29 11.67; Al -2.03 3.29 11.67; Ni 0.00 -0.83 -12.97; Al 0.00 1.64 -12.97; Ni 6.07 0.77 -11.71; Ni -6.08 0.77 -11.71; Ni 6.07 0.77 11.72; Ni -6.08 0.77 11.72; Al 0.00 -3.32 -12.97; Ni 0.00 4.13 -12.97; Ni 4.05 -0.83 -12.97; Ni -4.05 -0.83 -12.97; Al 4.05 1.64 -12.97; Al -4.05 1.64 -12.97"}, "run_times": ["relaxations with the learned potential PET-MAD, which propose the guest's sites, 3 runs (128 to 176 atoms): 160 to 228 s each on 16 vCPUs (AMD EPYC).", "r²SCAN relaxation, 10 runs (128 to 177 atoms): 128 to 317 s each on 8 vCPUs (AMD EPYC).", "r²SCAN single point, with a search for lower electronic states, in the DFT code, 3 runs (128 to 177 atoms): 36 to 59 s each on one H200.", "r²SCAN single point, with a search for lower electronic states, in the DFT code, 9 runs (129 to 177 atoms): 39 to 77 s each on one H100.", "PBEsol stresses of the perfect crystal, for its lattice, in the DFT code (2 atoms): 5 s on 16 vCPUs (AMD EPYC).", "PBEsol single point, with a search for lower electronic states, in the DFT code, 4 runs (128 to 177 atoms): 19 to 35 s each on one H200.", "RPBE stresses of the perfect crystal, for its lattice, in the DFT code (2 atoms): 7 s on 16 vCPUs (AMD EPYC).", "RPBE single point, with a search for lower electronic states, in the DFT code, 6 runs (128 to 177 atoms): 23 to 37 s each on one H100.", "PBEsol single point, with a search for lower electronic states, in the DFT code, 3 runs (176 to 177 atoms): 27 to 37 s each on one H100.", "RPBE single point, with a search for lower electronic states, in the DFT code (177 atoms): 35 s on one H200.", "r²SCAN relaxation, 2 runs (176 to 177 atoms): 14 to 17 s each on one H200.", "r²SCAN relaxation, 3 runs (176 to 177 atoms): 13 to 15 s each on one H100."]}